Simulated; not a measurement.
{"formula": "MnAu3Ga", "space_group": "Cmcm", "property": "magnetic ground state among collinear orders", "method": {"name": "r²SCAN", "program": "dft", "known_error": "On metals of V to Ni other than oxides and halides in our tests, it told rightly whether a magnet has a net moment or is an antiferromagnet in 82 of 96, made strong magnets' net moments 14% too large on average, and gave moments to 13 of 22 that have no magnetic order. Its competing phases and elements may have used any of our builds. Put on one zero, their energies agreed within 0.13 meV per atom in nine of ten, but about one magnetic run in fifty ended in another state."}, "notes": ["The moments are spins alone, and a site's is that within a sphere whose radius is about 0.4 of its atom's shortest bond.", "A label such as Au3 counts that element's sites, in the structure's order.", "The values with spin–orbit coupling rest on a further run, with no atom moved and the spins started along c. All the others leave it out.", "Plain r²SCAN's moments in the antiferromagnetic metals that we tested were about right where the measured ones are large, but 1 to 2 μB too high where those are about 2 μB or less. Plain r²SCAN also gives moments, small or large, to many metals that have no magnetic order."], "caution": "Some of these results are doubtful; see the notes after them.", "structure": {"cell": {"a": 4.826, "b": 14.362, "c": 4.82}, "sites": [["Mn", "4c", 0, 0.1495, 0.25], ["Au", "4c", 0, 0.5557, 0.25], ["Au", "4c", 0, 0.7502, 0.25], ["Au", "4c", 0, 0.9457, 0.25], ["Ga", "4c", 0, 0.354, 0.25]], "relaxed_in": "r²SCAN", "starting_structure": "a calculated one from the Alexandria database"}, "values": {"magnetic_order": "antiferromagnetic", "kind_of_order_is_decided_in_this_method": true, "net_moment_μB_per_formula_unit": 0.0, "site_moments_μB": {"Mn": [4.19, -4.19], "Au3": [0.04, -0.04]}, "with_spin_orbit": {"sizes_of_spin_moments_μB": {"Mn": 4.17}}, "without_it_on_the_same_k_points": {"sizes_of_spin_moments_μB": {"Mn": 4.18}}, "list_of_orders": [{"order": "the ground state's order (spins opposed in all of the Mn–Mn pairs at 4.49 Å and none at 4.90 Å)", "energy_meV_per_magnetic_atom": -23}, {"order": "parallel spins", "energy_meV_per_magnetic_atom": 0}, {"order": "spins opposed in all of the Mn–Mn pairs at 4.49 Å and all at 4.90 Å", "energy_meV_per_magnetic_atom": 5.7}, {"order": "spins opposed in none of the Mn–Mn pairs at 4.49 Å and all at 4.90 Å", "energy_meV_per_magnetic_atom": 10.4}]}, "ground_state": {"method": "r²SCAN", "program": "dft", "energy_above_hull_meV_per_atom": 56}, "notes_on_the_results": {"notes": ["By their coarse meshes of k-points, the list's energies can be several meV off.", "Spins are opposed in all of the Mn–Mn pairs at 4.47 Å and in none at 4.82 Å. The spins form alternating (100) layers, 2.4 Å apart.", "This is the lowest state found from eight collinear starts. The list's distances and energies, per Mn, are from rougher runs with fewer k-points, on the structure relaxed from parallel spins. With the two compared states relaxed and with the full k-points, this state lies 25 meV per Mn below parallel spins. The list leaves out further states, from +34 up."]}}